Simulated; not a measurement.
{"formula": "Mn3RhN", "space_group": "Pm-3m", "property": "pair of antisites", "of": {"defect": "Mn and Rh on each other's sites", "charge": 0}, "method": {"name": "r²SCAN supercell, relaxed in a fixed cell", "program": "dft", "known_error": "It wasn't checked against measurement; in our tests larger cells changed it by up to 0.52 eV, and may change it by more where the two atoms aren't neighbours or leave their sites."}, "notes": ["Two nearby atoms of unlike elements, from among Mn and Rh, were exchanged in an antiferromagnetic supercell of 80 atoms that repeats every 11.1 Å, and all atoms were relaxed in the fixed cell.", "The remaining notes are on the crystal's structure and ground state.", "r²SCAN can give a metal moments that are too large, or that the real one lacks, and can choose the wrong order.", "r²SCAN's large moments on Mn made several metals' volumes over 5% too large in our tests."], "caution": "The crystal's structure or ground state is in some doubt; see the notes after the results.", "values": {"energy_to_exchange_two_nearby_atoms_eV": 1.65}, "structure": {"cell": {"a": 3.927}, "sites": [["Mn", "3c", 0, 0.5, 0.5], ["Rh", "1a", 0, 0, 0], ["N", "1b", 0.5, 0.5, 0.5]], "relaxed_in": "r²SCAN", "starting_structure": "a measured one from the Crystallography Open Database"}, "ground_state": {"method": "r²SCAN", "program": "dft", "energy_above_hull_meV_per_atom": 0, "magnetic_order": "antiferromagnetic"}, "notes_on_the_results": {"notes": ["The cheapest pair is Mn–Rh (2.79 Å), whose exchange takes 1.65 eV.", "The mean distance to the atoms that were nearest to each site goes from 1.94 to 2.03 Å with Rh on Mn's site (2 N) and from 2.78 to 2.81 Å with Mn on Rh's site (11 Mn and 1 Rh, which end at 2.63 to 2.89 Å).", "The exchanged atoms' moments: Mn +3.9 μB, against +2.9 on its own site. Each is counted in a sphere whose size follows the atom's shortest bond, so part of a change can come from that. It has a net moment of 0.05 μB.", "A learned potential (PET-OMat) gave DFT its first guesses, and found no other low minimum by pushing the atoms around this pair, leaving aside any in which it goes back. Also relaxed: Mn–Rh (2.73 Å), 0.19 eV higher; Mn–Rh (2.81 Å), 0.22 eV higher. That comparison is only on the relaxation's coarser k-points.", "The remaining notes are on the crystal's structure and ground state.", "Learned potentials relaxed some other structures of this formula and put them higher, and DFT didn't calculate them, so one may still be lower.", "In its magnetic order, a distortion strains the crystal by up to 1.2% and shifts atoms by up to 0.06 Å, which is averaged out in the structure that is given."]}, "run_times": {"this_property": ["The learned potential PET-OMat, relaxations of a supercell with an antisite pair (80 atoms, 3 defect positions): 27 s on 16 vCPUs (Intel Xeon).", "r²SCAN relaxation in a fixed cell, 4 runs (80 atoms, 16 k-points, spin-polarised): from 1.9 min (5 steps) to 2.6 min (6 steps) on 16 vCPUs (AMD EPYC), summing to 8.8 min.", "r²SCAN single point, 11 runs (spin-polarised): from 10 s (10 atoms, 1,152 k-points) to 7.4 min (80 atoms, 144 k-points) on 16 vCPUs (AMD EPYC), summing to 19 min.", "r²SCAN single point (10 atoms, 128 k-points, spin-polarised): 9 s on 4 vCPUs (AMD EPYC).", "Together these used 7.6 vCPU-hours.", "Its runs, timed or not, include those on the perfect crystal."]}}